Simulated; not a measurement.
{"formula": "Hf3CuC", "space_group": "Cmcm", "property": "relaxed structure and formation energy", "method": {"name": "r²SCAN", "program": "dft", "known_error": "On alloys and other crystals with few anions or none in our tests, it missed measured formation enthalpies by 0.05 eV per atom and volumes by 1.5% on average. Its competing phases and elements may have used any of our builds. Put on one zero, their energies agreed within 0.13 meV per atom in nine of ten, but about one magnetic run in fifty ended in another state."}, "notes": ["A learned potential took the relaxation's first steps, and DFT finished it. No distortion of lower symmetry was looked for, except any that an order of spins or orbitals brings, so the crystal may be unstable against one.", "The values with spin–orbit coupling rest on a further run, with no atom moved. All the others leave it out.", "The hull is built from a list of measured and predicted phases of these elements, in the same method. Most of those were relaxed by a learned potential and then loosely by DFT, which in a few left the potential's cell as it was.", "In our tests the cohesive energies of 22 transition metals missed by 0.4 eV per atom on average, and a compound carries its elements' errors in proportion.", "The states at the Fermi level are averaged over about 0.1 eV.", "A label such as Hf1 counts that element's sites, in the structure's order.", "The formation energy is relative to hcp Hf, fcc Cu and graphite.", "Our list of phases has no other structure of this formula, so none was compared."], "structure": {"cell": {"a": 3.318, "b": 11.212, "c": 8.814}, "sites": [["Hf", "4c", 0, 0.0603, 0.25], ["Hf", "8f", 0, 0.3705, 0.059], ["Cu", "4c", 0, 0.7504, 0.25], ["C", "4a", 0, 0, 0]], "relaxed_in": "r²SCAN", "before_relaxation": {"source": "a calculated one from the Alexandria database", "space_group": "Cmcm", "cell": {"a": 3.324, "b": 11.262, "c": 8.852}, "sites": [["Hf", "4c", 0, 0.0588, 0.25], ["Hf", "8f", 0, 0.3707, 0.0576], ["Cu", "4c", 0, 0.7498, 0.25], ["C", "4a", 0, 0, 0]]}}, "values": {"formation_energy_eV_per_atom": -0.556, "energy_above_hull_meV_per_atom": 0, "cohesive_energy_eV_per_atom": 6.67, "band_gap_eV": 0.0, "states_at_fermi_level_per_eV_per_atom": 0.39, "unenhanced_sommerfeld_coefficient_mJ_per_K2_per_mol_of_atoms": 0.91, "density_g_per_cm3": 12.38, "volume_Å3_per_atom": 16.39, "magnetic_order": "none", "formation_energy_with_spin_orbit_eV_per_atom": -0.559, "band_gap_with_spin_orbit_eV": 0.0, "states_at_fermi_level_with_spin_orbit_per_eV_per_atom": 0.39, "dimensions_of_bonding": 3, "is_polar": false, "nearest_neighbours_Å": {"Hf–C": 2.26, "Hf–Cu": 2.7}, "neighbours": {"Hf1": "2 C at 2.31 Å (146° apart), 2 Cu at 2.70 Å and 10 Hf (4 at 3.18, 4 at 3.28 and 2 at 3.32 Å)", "Hf2": "2 C at 2.26 Å (94° apart), 3 Cu (2 at 2.72 and 1 at 3.04 Å) and 10 Hf at 3.08 to 3.37 Å", "Cu": "8 Hf (2 at 2.70, 4 at 2.72 and 2 at 3.04 Å)", "C": "6 Hf (4 at 2.26 and 2 at 2.31 Å) [CHf₆ octahedron, angles 86 to 94°]"}, "shortest_distances_of_other_pairs_Å": {"Cu–Cu": 3.32}, "lowest_mixture_of_other_formulas": [{"formula": "Hf3C2", "space_group": "Fddd", "share_of_atoms": 0.5, "formation_energy_eV_per_atom": -0.929, "structure_is_from": "Alexandria"}, {"formula": "Hf2Cu", "space_group": "I4/mmm", "share_of_atoms": 0.369, "formation_energy_eV_per_atom": -0.153, "structure_is_from": "the Materials Project"}, {"formula": "Hf7Cu10", "space_group": "Cmce", "share_of_atoms": 0.131, "formation_energy_eV_per_atom": -0.19, "structure_is_from": "the Materials Project"}], "energy_above_that_mixture_meV_per_atom": -10}, "notes_on_the_results": {"notes": ["The relaxed crystal is itself among the listed phases, one from Alexandria.", "No lower state came from starting with parallel spins."]}, "run_times": {"relaxation_and_ground_state": ["The learned potential PET-MAD, first guess at the structure, which DFT may not use (10 atoms): 12 s on 4 vCPUs (AMD EPYC).", "r²SCAN single point, 5 runs (10 atoms): from 15 s (192 k-points, light settings) to 33 s (600 k-points) on 4 vCPUs (AMD EPYC), summing to 1.8 min.", "r²SCAN relaxation (10 atoms, 288 k-points, 5 steps): 12 s on 16 vCPUs (AMD EPYC).", "r²SCAN single point with band energies (10 atoms, 288 k-points, bands at 238 k-points): 16 s on 16 vCPUs (AMD EPYC).", "r²SCAN single point with density of states (10 atoms, 108 k-points, 864-point k-mesh for the density of states): 12 s on 16 vCPUs (AMD EPYC).", "r²SCAN+SOC single point with density of states (10 atoms, 108 k-points, 864-point k-mesh for the density of states): 35 s on 16 vCPUs (AMD EPYC).", "Together these used 28 vCPU-minutes."]}}